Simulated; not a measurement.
{"formula": "Cs6Br3Cl2", "space_group": "C2/m", "property": "magnetic ground state among collinear orders", "method": {"name": "r²SCAN+rVV10", "program": "dft", "known_error": "On insulators without a U in our tests, it told rightly whether a magnet has a net moment or is an antiferromagnet in 124 of 135, missed measured ordered moments by 0.4 μB on average, and gave an order to 9 of 22 that really have none. Its competing phases and elements may have used any of our builds. Put on one zero, their energies agreed within 0.13 meV per atom in nine of ten, but about one magnetic run in fifty ended in another state."}, "notes": ["The moments are spins alone, and a site's is that within a sphere whose radius is about 0.4 of its atom's shortest bond.", "A label such as Cs1 counts that element's sites, in the structure's order."], "caution": "Some of these results are doubtful; see the notes after them.", "values": {"magnetic_order": "antiferromagnetic", "kind_of_order_is_decided_in_this_method": true, "net_moment_μB_per_formula_unit": 0.0, "site_moments_μB": {"Cs1": [0.02, -0.02], "Cs2": [0.02, -0.02]}, "list_of_orders": [{"order": "spins opposed in none of the Cs1–Cs1 pairs at 4.85 Å, all of the Cs2–Cs2 pairs at 4.86 Å, none at 5.11 Å, half at 5.14 Å, none of the Cs1–Cs2 pairs at 5.19 Å, all at 6.99 Å, none of the Cs1–Cs1 pairs at 7.14 Å and none of the Cs2–Cs2 pairs at 7.25 Å", "energy_meV_per_magnetic_atom": -3.0}, {"order": "spins opposed in all of the Cs1–Cs1 pairs at 4.85 Å, half of the Cs2–Cs2 pairs at 4.86 Å, none at 5.11 Å, 3/4 at 5.14 Å, none of the Cs1–Cs2 pairs at 5.19 Å, half at 6.99 Å, all of the Cs1–Cs1 pairs at 7.14 Å and half of the Cs2–Cs2 pairs at 7.25 Å", "energy_meV_per_magnetic_atom": -2.8}, {"order": "the ground state's order (spins opposed in none of the Cs1–Cs1 pairs at 4.85 Å, all of the Cs2–Cs2 pairs at 4.86 Å, none at 5.11 Å, half at 5.14 Å, all of the Cs1–Cs2 pairs at 5.19 Å, all at 6.99 Å, all of the Cs1–Cs1 pairs at 7.14 Å and all of the Cs2–Cs2 pairs at 7.25 Å)", "energy_meV_per_magnetic_atom": -2.3}, {"order": "parallel spins", "energy_meV_per_magnetic_atom": 0}]}, "structure": {"cell": {"a": 8.705, "b": 15.084, "c": 8.733, "beta": 109.4}, "sites": [["Cs", "4i", 0.2415, 0, 0.7398], ["Cs", "8j", 0.2505, 0.1693, 0.2596], ["Br", "2a", 0, 0, 0], ["Br", "4g", 0, 0.3347, 0], ["Cl", "4h", 0, 0.167, 0.5]], "relaxed_in": "r²SCAN+rVV10", "starting_structure": "a calculated one from the Alexandria database"}, "ground_state": {"method": "r²SCAN+rVV10", "program": "dft", "energy_above_hull_meV_per_atom": 55}, "notes_on_the_results": {"notes": ["By their coarse meshes of k-points, the list's energies can be several meV off.", "Spins are opposed in all of the Cs2–Cs2 pairs at 4.86 Å and in none of the Cs1–Cs2 pairs at 4.93 Å. Each spin is spread over several atoms or lies between them. The spin density's absolute value adds up to 0.94 μB per formula unit, and the moments within atomic spheres, without their signs, to 0.11. The state that counts as parallel spins has a net moment of 1.00 μB per formula unit.", "This is the lowest state found from 20 collinear starts. The list's distances and energies, per Cs, are from rougher runs with fewer k-points, on the structure relaxed from parallel spins. With the full k-points, and relaxed only where that promised a gain, this state lies 1.9 meV per Cs below parallel spins. Relaxing this order promised next to no gain, so its structure is the one to which the parallel start relaxed. Most of the moment lies outside the spheres of the atoms that count as magnetic, so these energies aren't couplings between those atoms' spins. The list leaves out the starts that lost their opposed spins, or that were compared only on other k-points, and some higher states. With the full k-points, the start that is lowest in the list ends 0.4 meV per Cs above this order, before either is relaxed."]}}